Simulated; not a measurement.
{"series": "The ions of ZnMe₂₋ₙ(dmp)ₙ, in the gas", "what_changes": "the number of Me ligands that dmp replaces, n", "about": "These values are gathered from the members' own records, and the series may have further members that aren't given here. A pair of members is compared in the methods that have both. The methods disagree on it if two put it in opposite orders, each by more than any stated margin, and it's otherwise too close to tell if one is within that margin. Signs are counted likewise. A percentage is null where the mean size is within the margin. Agreement between methods doesn't show that they're right.", "quantities": [{"quantity": "the vertical ionisation energy, in eV", "methods_and_checks": ["Single points in PySCF, in a triple-zeta basis with diffuse functions (quadruple zeta for CCSD(T)), on ωB97X-D3(BJ) structures, with a shared spin–orbit shift and, unless the value is vertical, zero-point energy. A member may never have been made. The check that follows covers only the members that are marked as within it. On 58 measured vertical ionisation energies of main-group molecules (all closed-shell, and mostly halides, hydrides and organics), ωB97M-V is off by a mean of 0.14 eV (1.3%), which passes the limit of 3% that was set beforehand, as do its trends."], "members": [{"member": "ZnMe2", "note": "It's within the check.", "ωB97M-V": 9.5, "PBE0-D3(BJ)": 9.26, "r²SCAN-D4": 9.19, "B2GP-PLYP-D3(BJ)": 9.39, "CCSD(T)": 9.48}, {"member": "ZnMe(dmp)", "ωB97M-V": 8.23, "PBE0-D3(BJ)": 7.96, "r²SCAN-D4": 7.81, "B2GP-PLYP-D3(BJ)": 8.15}, {"member": "Zn(dmp)2", "ωB97M-V": 7.53, "PBE0-D3(BJ)": 7.18, "r²SCAN-D4": 7.05, "B2GP-PLYP-D3(BJ)": 7.35}], "agreement": {"margin": 0.05, "all methods": {"on_each_member's_sign": {"agree": 3, "disagree": 0}, "on_each_pair's_order": {"agree": 3, "disagree": 0}}, "PBE0-D3(BJ) against ωB97M-V": {"on_each_member's_sign": {"agree": 3, "disagree": 0}, "on_each_pair's_order": {"agree": 3, "disagree": 0}, "mean_difference": -0.287, "mean_absolute_difference_as_percent_of_the_mean_size": 3.4, "mean_absolute_difference_in_changes_between_members_as_percent_of_their_mean_size": 5.6}, "r²SCAN-D4 against ωB97M-V": {"on_each_member's_sign": {"agree": 3, "disagree": 0}, "on_each_pair's_order": {"agree": 3, "disagree": 0}, "mean_difference": -0.403, "mean_absolute_difference_as_percent_of_the_mean_size": 4.8, "mean_absolute_difference_in_changes_between_members_as_percent_of_their_mean_size": 8.6}, "B2GP-PLYP-D3(BJ) against ωB97M-V": {"on_each_member's_sign": {"agree": 3, "disagree": 0}, "on_each_pair's_order": {"agree": 3, "disagree": 0}, "mean_difference": -0.123, "mean_absolute_difference_as_percent_of_the_mean_size": 1.5, "mean_absolute_difference_in_changes_between_members_as_percent_of_their_mean_size": 5.1}}}, {"quantity": "the adiabatic ionisation energy, in eV", "methods_and_checks": ["Single points in PySCF, in a triple-zeta basis with diffuse functions (quadruple zeta for CCSD(T)), on ωB97X-D3(BJ) structures, with a shared spin–orbit shift and, unless the value is vertical, zero-point energy. A member may never have been made. Each ion has the lowest form that any start reached. Other isomers weren't searched for, and may lie lower. The check that follows covers only the members that are marked as within it. On 34 measured adiabatic ionisation energies of main-group molecules (mostly small hydrides, halides and alkyls, and none of Ga, In, Sn or Zn), ωB97M-V is off by a mean of 0.16 eV (1.6%), which passes the limit of 3% that was set beforehand, as do its trends."], "members": [{"member": "ZnMe2", "ωB97M-V": 9.04, "PBE0-D3(BJ)": 8.81, "r²SCAN-D4": 8.74, "B2GP-PLYP-D3(BJ)": 8.92, "CCSD(T)": 9.0}, {"member": "ZnMe(dmp)", "ωB97M-V": 7.23, "PBE0-D3(BJ)": 7.06, "r²SCAN-D4": 6.97, "B2GP-PLYP-D3(BJ)": 7.12}, {"member": "Zn(dmp)2", "ωB97M-V": 6.56, "PBE0-D3(BJ)": 6.39, "r²SCAN-D4": 6.3, "B2GP-PLYP-D3(BJ)": 6.44}], "agreement": {"margin": 0.05, "all methods": {"on_each_member's_sign": {"agree": 3, "disagree": 0}, "on_each_pair's_order": {"agree": 3, "disagree": 0}}, "PBE0-D3(BJ) against ωB97M-V": {"on_each_member's_sign": {"agree": 3, "disagree": 0}, "on_each_pair's_order": {"agree": 3, "disagree": 0}, "mean_difference": -0.19, "mean_absolute_difference_as_percent_of_the_mean_size": 2.5, "mean_absolute_difference_in_changes_between_members_as_percent_of_their_mean_size": 2.4}, "r²SCAN-D4 against ωB97M-V": {"on_each_member's_sign": {"agree": 3, "disagree": 0}, "on_each_pair's_order": {"agree": 3, "disagree": 0}, "mean_difference": -0.273, "mean_absolute_difference_as_percent_of_the_mean_size": 3.6, "mean_absolute_difference_in_changes_between_members_as_percent_of_their_mean_size": 1.6}, "B2GP-PLYP-D3(BJ) against ωB97M-V": {"on_each_member's_sign": {"agree": 3, "disagree": 0}, "on_each_pair's_order": {"agree": 3, "disagree": 0}, "mean_difference": -0.117, "mean_absolute_difference_as_percent_of_the_mean_size": 1.5, "mean_absolute_difference_in_changes_between_members_as_percent_of_their_mean_size": 0.4}}}, {"quantity": "the peak of the total cross section for ionisation by electrons, in Å²", "methods_and_checks": ["The binary-encounter-Bethe (BEB) model, on PySCF's Hartree–Fock orbitals with its threshold moved to DFT's ionisation energy, or on G₀W₀'s levels from ωB97X-D3(BJ). Both have core potentials beyond Ne. On 13 measured peak cross sections of main-group molecules (etchants, CO2 and halides of Si, Ga, Ge and Sn), BEB on Hartree–Fock's levels is off by a mean of 1.54 Å² (20.6%), and it misses the limits that were set beforehand (20% in values, 50% in their differences, and 85% of those with the right sign). On those 13, BEB on G₀W₀'s levels is off by 22.7%, and misses the limits too. On 7 more (alcohols, oxides of nitrogen and C2H2), which are too few to judge, the two are off by 12.5% and 20.6%, or 16.1% and 19.5% with a rough value for SiMe4."], "members": [{"member": "ZnMe2", "BEB on Hartree–Fock's levels": 9.07, "BEB on G₀W₀'s levels": 9.72}, {"member": "ZnMe(dmp)", "BEB on Hartree–Fock's levels": 21.0, "BEB on G₀W₀'s levels": 23.1}, {"member": "Zn(dmp)2", "BEB on Hartree–Fock's levels": 33.4, "BEB on G₀W₀'s levels": 37.2}], "agreement": {"BEB on G₀W₀'s levels against BEB on Hartree–Fock's levels": {"on_each_member's_sign": {"agree": 3, "disagree": 0}, "on_each_pair's_order": {"agree": 3, "disagree": 0}, "mean_difference": 2.18, "mean_absolute_difference_as_percent_of_the_mean_size": 10.3, "mean_absolute_difference_in_changes_between_members_as_percent_of_their_mean_size": 12.9}}}, {"quantity": "the mean static electronic polarisability, in Å³", "methods_and_checks": ["ωB97M-V without its VV10 term, in PySCF, with all electrons in x2c-TZVPPall and diffuse functions. The polarisability is the electronic part alone, from the dipole in small static fields. The check that follows covers only the members that are marked as within it. On 16 measured polarisabilities (of hydrides, halides, three metallocenes and OsO4), ωB97M-V is off by a mean of 0.31 Å³ (3.6%), which passes the limit of 6% that was set beforehand, as do its trends."], "members": [{"member": "ZnMe2", "ωB97M-V": 7.84}, {"member": "ZnMe(dmp)", "ωB97M-V": 16.2}, {"member": "Zn(dmp)2", "ωB97M-V": 24.4}]}]}